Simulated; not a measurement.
{"formula": "Na3Pu2HfSe6", "space_group": "C2/m", "property": "magnetic ground state among collinear orders", "method": {"name": "r²SCAN+rVV10", "program": "dft", "known_error": "On compounds of Ce, Yb and the actinides in our tests, it told rightly whether a magnet has a net moment or is an antiferromagnet in 29 of 41, and gave moments to 30 of 43 that have no magnetic order."}, "notes": ["The moments are spins alone, and a site's is that within a sphere whose radius is about 0.4 of its atom's shortest bond.", "A label such as Se1 counts that element's sites, in the structure's order.", "The values with spin–orbit coupling rest on a further run, with no atom moved and the spins started along c. All the others leave it out. A small change in an actinide's spin doesn't show that the coupling matters little.", "The polarisation is averaged over about 0.1 eV.", "A partly filled 5f shell has several states in r²SCAN, and a calculation can end in one that is up to 0.1 eV per atom above the lowest, with another gap and another ranking of the magnetic orders. In our tests, r²SCAN's volumes for metals with moments on plutonium ran from 6% too small to 10% too large.", "The moments on plutonium are the spins alone, without the orbital moment, which opposes the spin and is usually as large or larger. The real moments on plutonium, and their order, may be quite different, and in many such metals they vanish. With five 5f electrons plutonium's real moment is about 1 μB at most, and with six it is zero, so a larger spin here doesn't mean a larger real moment.", "r²SCAN+rVV10 can give a metal moments that are too large, or that the real one lacks, and can choose the wrong order."], "caution": "Some of these results are doubtful; see the notes after them.", "structure": {"cell": {"a": 7.088, "b": 12.408, "c": 7.244, "beta": 109.41}, "sites": [["Na", "2a", 0, 0, 0], ["Na", "4g", 0, 0.3292, 0], ["Pu", "4h", 0, 0.1658, 0.5], ["Hf", "2d", 0, 0.5, 0.5], ["Se", "4i", 0.2671, 0, 0.732], ["Se", "8j", 0.2323, 0.3452, 0.7328]], "relaxed_in": "r²SCAN+rVV10", "starting_structure": "a calculated one from the Alexandria database"}, "values": {"magnetic_order": "ferromagnetic", "kind_of_order_is_decided_in_this_method": false, "net_moment_μB_per_formula_unit": 11.0, "magnetisation_T": 0.43, "site_moments_μB": {"Pu": 5.03, "Hf": 0.15, "Se1": -0.04, "Se2": -0.04}, "spin_polarisation_at_fermi_level_percent": 100, "whole_band_gap_of_the_insulating_spin_eV": 2.37, "with_spin_orbit": {"sizes_of_spin_moments_μB": {"Pu": 4.82, "Hf": 0.18}, "net_spin_moment_μB_per_formula_unit": 10.68}, "without_it_on_the_same_k_points": {"sizes_of_spin_moments_μB": {"Pu": 5.03, "Hf": 0.15}, "net_spin_moment_μB_per_formula_unit": 11.0}, "list_of_orders": [{"order": "parallel spins", "energy_meV_per_magnetic_atom": 0}, {"order": "spins opposed in none of the Pu–Pu pairs at 4.11 Å and all at 7.24 Å", "energy_meV_per_magnetic_atom": 1.4}, {"order": "spins opposed in 2/3 of the Pu–Pu pairs at 4.11 Å and 3/4 at 7.24 Å", "energy_meV_per_magnetic_atom": 22}, {"order": "spins opposed in 1/3 of the Pu–Pu pairs at 4.11 Å and 3/4 at 7.24 Å", "energy_meV_per_magnetic_atom": 23}, {"order": "spins opposed in all of the Pu–Pu pairs at 4.11 Å and half at 7.24 Å", "energy_meV_per_magnetic_atom": 45}]}, "ground_state": {"method": "r²SCAN+rVV10", "program": "dft", "energy_above_hull_meV_per_atom": 13}, "notes_on_the_results": {"notes": ["By their coarse meshes of k-points, the list's energies can be several meV off.", "The magnetic order is undecided, since the lowest states are too close to rank with confidence. One of them has opposed spins and no net moment, and the values are for another.", "This is the lowest state found from 13 collinear starts. The list's distances and energies, per Pu, are from rougher runs with fewer k-points, on the structure relaxed from parallel spins. With the full k-points, and relaxed only where that promised a gain, the best other state lies 1.6 meV per Pu higher. The list leaves out further states, from +24 up.", "It is a half-metal, with its gap in the minority spin. DFT can miss strong correlation in the 5f bands of plutonium, so the real states at the Fermi level may be quite different."]}}